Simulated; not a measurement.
{"formula": "Zn3(BO3)(PO4)", "space_group": "Cm", "property": "refractive index and optical absorption", "method": {"name": "r²SCAN by independent particles, moved to HSE06's gap, without excitons, local fields, phonons or spin–orbit coupling", "program": "dft", "known_error": "In our tests on 54 crystals with direct gaps over 1.2 eV, it missed the refractive index measured below the gap by 3% on average, while Abbe numbers were about a quarter too high, and absorption near the edge was often only half the measured."}, "notes": ["The remaining notes are on the crystal's structure and ground state.", "The gap in r²SCAN is typically 20 to 30% too narrow, by our tests."], "structure": {"cell": {"a": 9.728, "b": 12.738, "c": 4.891, "beta": 119.86}, "sites": [["Zn", "4b", 0, 0.1089, 0], ["Zn", "4b", 0.02, 0.363, 0.9975], ["Zn", "4b", 0.1911, 0.2493, 0.6926], ["B", "4b", 0.3603, 0.287, 0.3623], ["P", "2a", 0.1953, 0, 0.6936], ["P", "2a", 0.6498, 0, 0.6012], ["O", "2a", 0.0482, 0, 0.3604], ["O", "2a", 0.1471, 0, 0.9499], ["O", "2a", 0.5679, 0, 0.2373], ["O", "2a", 0.8303, 0, 0.7387], ["O", "4b", 0.0997, 0.4003, 0.7033], ["O", "4b", 0.2087, 0.2825, 0.3156], ["O", "4b", 0.2919, 0.1005, 0.7287], ["O", "4b", 0.3864, 0.2799, 0.1092], ["O", "4b", 0.4887, 0.294, 0.6639]], "relaxed_in": "r²SCAN", "starting_structure": "a measured one from the Crystallography Open Database"}, "values": {"refractive_index_at_long_wavelengths": 1.7, "electronic_permittivity": 2.91, "refractive_index_at_589_nm": 1.72, "refractive_index_at_589_nm_by_polarisation": {"along b": 1.71, "nearly perpendicular to the ab plane": 1.72, "at 6° from a": 1.73}, "birefringence_at_long_wavelengths": 0.016, "birefringence_at_589_nm": 0.017, "abbe_number": 65, "onset_of_direct_absorption_at_1_per_μm_eV": 6.22, "onset_above_band_gap_eV": 0.91, "onset_of_direct_absorption_at_10_per_μm_eV": 7.29, "direct_absorption_at_589_nm_per_μm": 0, "efficiency_of_an_ideal_solar_cell_0.5_μm_thick_by_direct_absorption_percent": 0.0}, "ground_state": {"method": "r²SCAN", "program": "dft", "energy_above_hull_meV_per_atom": 5, "magnetic_order": "none"}, "notes_on_the_results": {"notes": ["Every transition is moved up by 1.36 eV, which makes the least direct gap 5.42 eV, as in HSE06. The band gap in HSE06 is 5.31 eV, and without phonons nothing is absorbed between the two.", "The transition across r²SCAN's least direct gap, at Γ, is forbidden or nearly so: its Kane energy 2|p|²/m is under 0.01 eV. The first transition at that point whose mean Kane energy is 1 eV or more lies 1.45 eV higher.", "Direct absorption that is under 1 per μm, but can still matter in a thick piece, begins at the least direct gap of 5.42 eV.", "Some polarisation reaches 1 per μm at 6.06 eV, and at 6.58 eV all of them do, a spread of 0.52 eV.", "The onsets share the error of HSE06's gap. In our tests on crystals other than halides to which it gave 4 to 6 eV, HSE06 missed 14 measured band gaps by 0.4 eV on average, nearly always too narrow, and 28 edges of absorption by as much, either way."]}, "run_times": {"this_property": ["HSE06 single point with band energies (24 atoms, 24 k-points, bands at 3 k-points): 2.3 min on 16 vCPUs (AMD EPYC).", "r²SCAN single point with independent-particle optics, 2 runs (24 atoms, 72 k-points): 51 s (1 k-point for the optics, 38 empty bands) and 8.9 min (62 empty bands) on 4 vCPUs (AMD EPYC).", "Together these used 76 vCPU-minutes."]}}